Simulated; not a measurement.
{"material": "amorphous Al₇₆Si₂₄ oxynitride with 23% N", "family": "amorphous high-κ oxides", "design": {"base": "Al", "second": "Si", "second_percent": 24, "third": null, "third_percent": 0, "fourth": null, "fourth_percent": 0, "nitrogen": 23}, "nominal_atomic_percent": {"Al": 30.98, "N": 13.62, "O": 45.61, "Si": 9.78}, "method": "One cell of this glass, which learned potentials quenched from the melt and DFT then relaxed. One cell's values scatter about the glass's. Springs kept the hot anions from pairing. So fast a quench leaves more disorder than a real glass has, and the composition may really crystallise or unmix. VASP then calculated the cells in r²SCAN+rVV10 at one k-point, without spin. A cell counts as relaxed if no force is over 0.15 eV/Å. A learned potential proposes how the ions follow a strain or a field, and directions in which it slides are pinned. That can leave one cell's modulus a fifth too high. The moduli are Voigt's averages, an upper bound. Neighbours are counted within 1.32 times the cation's usual distance to its three nearest anions, and their means are over the cations. The mean bond length averages each kind of bond's median. The formation energy is from the elements' crystals and molecules, whose runs had their own cutoff and k-meshes, with no correction. The electrons' responses are plain r²SCAN's. The spectrum is of independent electrons on a finer mesh, with the empty bands raised by HSE06's shift. Tauc's line is fitted where α is 30,000 to 200,000 per cm, and no gap is given where it ends well below the cells' lowest transitions. The index is at 633 nm, from ε∞ in a finite field, with that spectrum's dispersion.", "check_against_measurements": {"summary": "Against measurements on dense films and bulk glasses of oxides and oxynitrides, this method's mean error, and its root-mean-square error in a change, were: density 1% low and 5% (45 cases); Young's modulus 18% low and 21% (29 cases); index 1% high and 3% (34 cases); dielectric constant κ 3% low and 37% (76 cases); Tauc gap 13% low and 23% (31 cases, and 1 with no value). Over amorphous materials of all sorts, they were 1% high and 2% for 50 bond lengths, and 1% high and 13% for 53 coordination numbers. No formation energy or thermal conductivity was compared.", "properties": {"density": {"bar": "met", "least_change_taken_as_resolved": "12%"}, "Young's modulus": {"bar": "missed, with an error in a change of 21% (23% among films), against a bar of 11% and 64% for predicting no change", "least_change_taken_as_resolved": "26%"}, "refractive index": {"bar": "missed, with an error in a change of 4.1% among films, against a bar of 3.5% and 19% for predicting no change", "least_change_taken_as_resolved": "7%"}, "dielectric constant κ": {"bar": "missed, with an error in a change of 37% (45% among films), against a bar of 15% and 90% for predicting no change", "least_change_taken_as_resolved": "57%"}, "Tauc gap": {"bar": "missed, with an error in a change of 23%, against a bar of 9% and 39% for predicting no change", "least_change_taken_as_resolved": "26%"}, "mean bond length": {"bar": "missed, with an error in a change of 2.7% among films, against a bar of 2% and 22% for predicting no change", "least_change_taken_as_resolved": "4%"}, "mean coordination number": {"bar": "missed, with an error in a change of 13% (15% among films), against a bar of 10% and 69% for predicting no change", "least_change_taken_as_resolved": "17%"}}}, "atoms_in_the_cell": {"Al": 32, "N": 14, "O": 47, "Si": 10}, "density_g_per_cm3": 2.994, "youngs_modulus_gpa": 153.216, "mean_coordination": 4.286, "mean_bond_length_angstrom": 1.79, "formation_energy_ev_per_atom": -2.653, "bulk_modulus_gpa": 124.08, "shear_modulus_gpa": 59.193, "failures": [], "structure_from_the_learned_potential": {"cubic_cell_side_angstrom": 10.506, "positions_angstrom": {"Al": [[3.175, 8.742, 9.732], [9.941, 6.685, 2.003], [4.155, 2.76, 5.678], [9.26, 0.352, 4.742], [4.993, 8.286, 2.141], [3.094, 6.282, 2.256], [0.592, 5.689, 4.539], [1.544, 4.269, 1.779], [8.757, 4.268, 1.237], [7.623, 7.354, 0.66], [6.121, 9.443, 10.044], [10.304, 7.682, 9.464], [7.677, 9.93, 2.199], [5.31, 6.471, 5.742], [10.237, 8.381, 3.966], [5.515, 1.468, 8.129], [3.015, 5.027, 5.181], [9.809, 2.861, 9.331], [5.781, 2.054, 2.752], [1.009, 9.329, 1.224], [6.549, 4.096, 6.345], [1.283, 2.573, 4.301], [4.527, 2.964, 0.43], [1.993, 3.125, 9.568], [6.619, 1.205, 5.493], [10.044, 0.107, 7.588], [0.742, 4.942, 7.602], [5.604, 6.565, 8.759], [9.197, 10.456, 10.067], [0.973, 1.446, 1.378], [6.82, 3.996, 9.367], [4.406, 0.014, 4.617]], "N": [[6.017, 10.241, 8.429], [5.537, 7.589, 7.2], [6.856, 5.163, 7.899], [1.293, 0.467, 7.017], [7.576, 5.721, 1.464], [2.216, 0.121, 1.552], [4.831, 4.561, 5.842], [2.147, 5.226, 3.352], [9.442, 6.597, 3.833], [8.382, 3.595, 10.109], [4.469, 9.275, 0.509], [5.118, 1.809, 4.446], [3.051, 9.389, 5.276], [5.89, 10.047, 5.649]], "O": [[4.878, 6.367, 1.909], [9.522, 4.829, 7.386], [3.252, 9.737, 8.35], [6.52, 6.6, 4.459], [0.558, 2.638, 0.134], [10.203, 1.734, 4.208], [2.759, 4.624, 8.839], [8.824, 0.025, 6.386], [5.538, 2.65, 9.469], [1.291, 2.711, 2.542], [10.24, 0.119, 0.982], [2.556, 3.32, 5.307], [2.281, 1.073, 4.481], [8.363, 6.799, 6.227], [4.644, 9.949, 2.923], [9.409, 1.219, 8.867], [5.583, 5.106, 10.225], [2.294, 5.958, 0.713], [1.212, 7.476, 4.682], [3.965, 1.519, 7.1], [0.705, 3.341, 8.333], [7.872, 4.445, 5.055], [3.277, 7.901, 2.921], [0.315, 9.805, 4.85], [6.466, 2.372, 6.904], [3.679, 6.746, 5.121], [1.478, 8.445, 10.269], [9.914, 9.329, 8.879], [7.679, 9.984, 0.303], [2.738, 1.587, 9.278], [5.578, 3.703, 1.807], [0.512, 8.111, 2.365], [10.404, 5.069, 1.447], [1.503, 5.463, 6.127], [8.605, 3.334, 2.682], [6.434, 7.676, 9.899], [0.992, 6.36, 8.873], [6.772, 8.383, 1.977], [8.84, 6.898, 8.83], [3.707, 7.046, 9.279], [8.024, 1.909, 4.799], [8.837, 9.581, 3.497], [7.033, 0.946, 2.5], [4.61, 1.485, 1.406], [10.419, 4.0, 4.596], [9.37, 7.656, 0.603], [2.9, 3.516, 0.633]], "Si": [[9.059, 3.081, 4.194], [3.852, 0.031, 1.555], [5.988, 5.263, 1.352], [1.71, 10.418, 5.443], [5.818, 9.224, 7.083], [2.754, 7.956, 4.541], [2.706, 0.685, 7.941], [2.467, 6.009, 9.586], [8.416, 5.953, 7.63], [8.042, 6.138, 4.757]]}}, "structure_relaxed_by_dft": {"cubic_cell_side_angstrom": 10.509, "positions_angstrom": {"Al": [[3.172, 8.746, 9.737], [9.963, 6.683, 2.001], [4.165, 2.774, 5.685], [9.271, 0.346, 4.753], [4.995, 8.296, 2.15], [3.093, 6.29, 2.262], [0.598, 5.689, 4.545], [1.542, 4.268, 1.784], [8.754, 4.267, 1.241], [7.625, 7.367, 0.67], [6.125, 9.445, 10.041], [10.306, 7.675, 9.471], [7.678, 9.937, 2.203], [5.31, 6.474, 5.748], [10.24, 8.385, 3.972], [5.515, 1.466, 8.126], [3.021, 5.032, 5.183], [9.801, 2.856, 9.339], [5.777, 2.06, 2.729], [1.01, 9.327, 1.226], [6.552, 4.101, 6.345], [1.304, 2.569, 4.308], [4.516, 2.964, 0.413], [1.98, 3.125, 9.577], [6.6, 1.218, 5.465], [10.054, 0.094, 7.602], [0.754, 4.936, 7.611], [5.605, 6.573, 8.765], [9.199, 10.453, 10.075], [0.964, 1.446, 1.385], [6.817, 3.998, 9.363], [4.366, 0.044, 4.611]], "N": [[6.026, 10.244, 8.423], [5.546, 7.597, 7.2], [6.862, 5.171, 7.893], [1.291, 0.483, 7.017], [7.572, 5.722, 1.466], [2.211, 0.126, 1.537], [4.83, 4.572, 5.846], [2.141, 5.231, 3.359], [9.453, 6.593, 3.828], [8.373, 3.594, 10.117], [4.474, 9.279, 0.508], [5.116, 1.834, 4.429], [3.057, 9.383, 5.303], [5.87, 10.069, 5.638]], "O": [[4.871, 6.375, 1.901], [9.534, 4.829, 7.386], [3.243, 9.743, 8.356], [6.527, 6.597, 4.468], [0.548, 2.64, 0.144], [10.223, 1.736, 4.24], [2.743, 4.623, 8.839], [8.846, 10.503, 6.394], [5.529, 2.659, 9.458], [1.307, 2.706, 2.551], [10.239, 0.114, 0.989], [2.562, 3.323, 5.313], [2.318, 1.065, 4.491], [8.387, 6.796, 6.222], [4.626, 9.963, 2.923], [9.412, 1.212, 8.873], [5.581, 5.117, 10.214], [2.295, 5.954, 0.722], [1.205, 7.476, 4.693], [3.965, 1.521, 7.094], [0.697, 3.33, 8.337], [7.882, 4.438, 5.057], [3.277, 7.908, 2.932], [0.331, 9.813, 4.838], [6.453, 2.375, 6.89], [3.684, 6.746, 5.12], [1.485, 8.434, 10.283], [9.94, 9.33, 8.896], [7.686, 9.965, 0.307], [2.744, 1.595, 9.281], [5.569, 3.705, 1.791], [0.513, 8.113, 2.372], [10.408, 5.064, 1.445], [1.511, 5.466, 6.135], [8.617, 3.338, 2.691], [6.433, 7.678, 9.911], [0.984, 6.356, 8.884], [6.773, 8.389, 1.991], [8.842, 6.914, 8.823], [3.707, 7.05, 9.284], [8.04, 1.891, 4.809], [8.841, 9.584, 3.503], [7.036, 0.957, 2.48], [4.609, 1.487, 1.388], [10.432, 4.003, 4.603], [9.377, 7.642, 0.604], [2.89, 3.523, 0.635]], "Si": [[9.07, 3.081, 4.207], [3.848, 0.033, 1.544], [5.983, 5.268, 1.342], [1.719, 10.416, 5.454], [5.818, 9.234, 7.068], [2.752, 7.957, 4.554], [2.705, 0.691, 7.941], [2.466, 6.014, 9.596], [8.424, 5.953, 7.631], [8.058, 6.141, 4.753]]}}, "run_times": ["melt and quench on the learned potential PET-MAD-S 1.6 (with VASP's single points, to correct its pressure), 6 runs (103 atoms): 3,864 to 8,175 s each on 4 vCPUs (AMD EPYC, Intel Xeon).", "r²SCAN+rVV10 relaxation in VASP, 6 runs (103 atoms): 171 to 315 s each on 16 vCPUs (AMD EPYC, Intel Xeon).", "r²SCAN response to a field in VASP, 4 runs (103 atoms): 469 to 997 s each on 16 vCPUs (AMD EPYC, Intel Xeon).", "r²SCAN+rVV10 force constants in VASP, 4 runs (103 atoms): 338 to 977 s each on 16 vCPUs (AMD EPYC, Intel Xeon).", "r²SCAN+rVV10 elastic constants in VASP, with no result: 786 s on 16 vCPUs (AMD EPYC).", "HSE06 levels in VASP, 4 runs (103 atoms): 137 to 350 s each on 16 vCPUs (AMD EPYC).", "r²SCAN optical spectrum in VASP, 4 runs (103 atoms): 425 to 549 s each on 16 vCPUs (AMD EPYC, Intel Xeon).", "r²SCAN+rVV10 elastic constants in VASP, 5 runs (103 atoms): 556 to 834 s each on 16 vCPUs (AMD EPYC, Intel Xeon)."]}